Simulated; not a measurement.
{"formula": "FrCuPuSe3", "space_group": "Cmcm", "property": "band gap", "method": {"name": "HSE06, without phonons or spin–orbit coupling", "program": "dft", "known_error": "We have no test on such magnets, and in our tests on four magnetic dioxides of actinides HSE06 missed the measured gap by 0.3 eV on average."}, "notes": ["Whether the gap is direct is judged in the zone of the magnetic cell, which is twice as large as the crystal's primitive cell and folds its bands.", "Spin–orbit coupling, which is left out, splits a partly filled f shell, and may change this gap markedly.", "The remaining notes are on the crystal's structure and ground state.", "Nearly all the compounds of Fr from which the hull is built are copies of like elements' compounds, so a missing competing phase is likelier than usual.", "A partly filled 5f shell has several states in r²SCAN, and a calculation can end in one that is up to 0.1 eV per atom above the lowest, with another gap and another ranking of the magnetic orders.", "r²SCAN puts the filled 5f levels of plutonium too high and the empty ones too low, so the real gap may be much wider than r²SCAN's.", "r²SCAN+rVV10 can choose the wrong magnetic order, or give one to a crystal that really has none."], "caution": "The crystal's structure or ground state is in some doubt; see the notes after the results.", "values": {"band_gap_eV": 0.97, "gap_type": "indirect", "least_direct_gap_eV": 1.17, "band_gap_with_spin_orbit_eV": null}, "structure": {"cell": {"a": 4.148, "b": 15.961, "c": 10.701}, "sites": [["Fr", "4c", 0, 0.2584, 0.25], ["Cu", "4c", 0, 0.5349, 0.25], ["Pu", "4a", 0, 0, 0], ["Se", "4c", 0, 0.9469, 0.25], ["Se", "8f", 0, 0.3857, 0.5581]], "relaxed_in": "r²SCAN+rVV10", "starting_structure": "a guess, made by putting other elements into another crystal's structure, with its cell estimated from like compounds, by learned potentials and a fit to DFT's volumes"}, "ground_state": {"method": "r²SCAN+rVV10", "program": "dft", "energy_above_hull_meV_per_atom": 0, "band_gap_eV": 0.23, "band_gap_with_spin_orbit_eV": 0.2, "magnetic_order": "antiferromagnetic", "kind_of_order_is_decided_in_this_method": false}, "notes_on_the_results": {"notes": ["HSE06 with spin–orbit coupling isn't set up here for magnets. The change that the coupling makes in r²SCAN+rVV10 would leave a gap of 0.94 eV, but what it does to this partly filled shell there needn't hold in HSE06.", "The remaining notes are on the crystal's structure and ground state.", "The ground state's moments on plutonium are the spins alone, without the orbital moments that spin–orbit coupling brings. The real moments on plutonium, and their order, may be quite different, or they may vanish.", "The magnetic order is undecided, since the lowest states are too close to rank with confidence.", "The ground state's band edges weren't searched for again with spin–orbit coupling, so its gap with that may be too wide."]}, "run_times": {"this_property": ["HSE06 single point with band energies, 2 runs (24 atoms, 6 k-points, bands at 3 k-points, spin-polarised): 19 to 21 min each on 32 vCPUs (Intel Xeon).", "PBEsol+U single point, 2 runs (24 atoms, 6 k-points, spin-polarised): 1.8 to 5.5 min each on 4 vCPUs (Intel Xeon).", "PBEsol+U search for the lowest filling of the orbitals (24 atoms, 6 k-points, spin-polarised, light settings): 3.1 min on 16 vCPUs (Intel Xeon).", "Together these used 23 vCPU-hours."]}}